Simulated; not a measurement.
{"formula": "ThFe2Ge2", "space_group": "I4/mmm", "property": "magnetic ordering temperature, exchange couplings and magnons", "method": {"name": "r²SCAN linear response, with a classical Monte Carlo", "program": "The DFT code and UppASD 6.0.2"}, "notes": ["The spins are turned slightly, with all the electrons free to relax, and the energy is mapped on E = −Σ J e·e over pairs of unit vectors, so a positive J favours parallel spins.", "The Curie–Weiss temperature is much rougher than an ordering temperature, and can have the wrong sign where couplings compete.", "A coupling's neighbours are the number of such pairs that an atom of its first site has, on average.", "The values leave out spin–orbit coupling.", "The remaining notes are on the crystal's structure and ground state.", "r²SCAN can give a metal moments that are too large, or that the real one lacks, and can choose the wrong order."], "caution": "Some of these results are doubtful; see the notes after them.", "values": {"neel_temperature_K": 205, "mean_field_temperature_K": 332, "curie_weiss_temperature_K": -153, "model_keeps_the_order": true, "magnon_bandwidth_meV": 464, "fastest_magnon_speed_km_per_s": 84, "mean_spins_with_what_they_induce_μB": {"Fe": 2.47}, "chief_couplings": [{"pair": "Fe–Fe", "distance_Å": 2.91, "neighbours": 2, "spins": "parallel", "J_meV": 70.1}, {"pair": "Fe–Fe", "distance_Å": 2.91, "neighbours": 2, "spins": "opposed", "J_meV": -59.7}, {"pair": "Fe–Fe", "distance_Å": 4.12, "neighbours": 4, "spins": "opposed", "J_meV": -22.8}, {"pair": "Fe–Fe", "distance_Å": 5.21, "neighbours": 2, "spins": "opposed", "J_meV": 6.9}, {"pair": "Fe–Fe", "distance_Å": 5.82, "neighbours": 2, "spins": "parallel", "J_meV": -9.0}, {"pair": "Fe–Fe", "distance_Å": 5.82, "neighbours": 2, "spins": "parallel", "J_meV": -2.4}, {"pair": "Fe–Fe", "distance_Å": 5.97, "neighbours": 4, "spins": "opposed", "J_meV": -5.5}, {"pair": "Fe–Fe", "distance_Å": 5.97, "neighbours": 4, "spins": "parallel", "J_meV": -2.8}, {"pair": "Fe–Fe", "distance_Å": 6.64, "neighbours": 8, "spins": "parallel", "J_meV": 5.3}]}, "structure": {"cell": {"a": 4.115, "c": 10.416}, "sites": [["Th", "2a", 0, 0, 0], ["Fe", "4d", 0, 0.5, 0.25], ["Ge", "4e", 0, 0, 0.3741]], "relaxed_in": "r²SCAN", "starting_structure": "a calculated one from the Materials Project"}, "ground_state": {"method": "r²SCAN", "program": "dft", "energy_above_hull_meV_per_atom": 0, "magnetic_order": "antiferromagnetic"}, "notes_on_the_results": {"notes": ["With all its spins parallel, the crystal lies 11 meV per spin above this order in r²SCAN, which is far less than in the model. So its spins don't follow the model, and none of these values can be relied on.", "In this calculation it is a metal.", "All of one atom's couplings add up to: Fe +360 meV. In such a sum each counts as positive where it favours this order. The model fades them out between 12 and 24 Å, and each sum is of the faded ones, though the chief couplings are given whole. Pairs that the crystal's symmetry relates have different couplings in this order, which no Heisenberg model on a rigid lattice would give. One cause may be that the order strains the cell, so that the pairs' lengths differ from those listed by up to 0.10 Å. The couplings are therefore averaged for all but the magnons, and then add up to: Fe +85.9 meV. In the model, parallel spins lie 63 meV per spin above this order, with the structure held.", "In the model this order is stable against every small turn, so no spiral, canting or other order lies lower.", "Couplings that oppose this order cancel 57% of those that favour it. The Monte Carlo's figure is sensitive to errors in that share.", "The magnons are from linear spin-wave theory without anisotropy. The long waves' speed in the slowest direction couldn't be settled. The higher magnons would be broadened by the electrons' spin flips.", "The response is on a k-mesh of 675 points, with a smearing of 0.1 eV.", "A metal's distant couplings converge slowly. In our test on 142 metals of up to 16 atoms, by the force theorem, a k-mesh 1.5 times as fine, with the couplings faded out by 36 Å, changed the mean-field temperature by a median 1%. It changed those stiffnesses and magnon speeds that we would give as values by a median 3%, and one in ten by over 14%, and it reversed the order's stability against small turns in 9 of the metals.", "The remaining notes are on the crystal's structure and ground state.", "In its magnetic order, a distortion strains the crystal by up to 1.7%, which is averaged out in the structure that is given."]}, "run_times": {"this_property": ["r²SCAN single point (10 atoms, 96 k-points, spin-polarised, light settings): 16 s on 4 vCPUs (AMD EPYC).", "r²SCAN single point with exchange couplings (10 atoms, 675 k-points, spin-polarised): 15 min on 8 vCPUs (Intel Xeon).", "UppASD, classical Heisenberg Monte Carlo temperature scan with the model's ground state and spin waves (4 spins and 2,664 couplings per cell, supercells of some thousands of spins): 8.7 min on 4 vCPUs (Intel Xeon).", "Together these used 2.6 vCPU-hours."]}}